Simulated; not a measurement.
{"formula": "La2MgPtO6", "space_group": "P2_1/c", "property": "Seebeck coefficient against doping and temperature", "of": {"carriers": "electrons"}, "method": {"name": "Boltzmann equation at a constant relaxation time, on r²SCAN's bands with spin–orbit coupling", "program": "The DFT code and BoltzTraP2 26.3.1"}, "notes": ["BoltzTraP2 interpolated the bands from 126 k-points that symmetry leaves distinct, and misses further points near the edges by about 1 meV.", "Each mass is that of one parabolic band with as many electrons and the same conductivity or Seebeck coefficient.", "The values without an axis are for grains of all orientations side by side. In so low a symmetry the axes are the conductivity's principal ones, which are found anew at each doping and temperature.", "While one sign of carrier conducts, the coefficient depends on how the relaxation time changes with energy, and not on its length. The second set of values has scattering in proportion to the density of states, which in doped crystals missed measurements by more, nearly always falling short, and sometimes had the wrong sign.", "Doping only moves the Fermi level in the static crystal's bands, which is crude at 10²¹ per cm³. Phonon drag and polarons are left out, and whether the crystal can be so doped or so heated isn't calculated.", "The remaining notes are on the crystal's structure and ground state.", "In our tests on compounds of Rh, Ir, Pd, Pt or Au with oxygen or a halogen, the gap in r²SCAN was typically 30 to 50% narrower than HSE06's, which may itself be too wide."], "caution": "Some of these results are doubtful; see the notes after them.", "structure": {"cell": {"a": 5.589, "b": 5.642, "c": 9.692, "beta": 125.23}, "sites": [["La", "4e", 0.2589, 0.0414, 0.7498], ["Mg", "2a", 0, 0, 0], ["Pt", "2d", 0.5, 0, 0.5], ["O", "4e", 0.1695, 0.0187, 0.2519], ["O", "4e", 0.2567, 0.7087, 0.0443], ["O", "4e", 0.3372, 0.2129, 0.0446]], "relaxed_in": "r²SCAN", "starting_structure": "a calculated one from the Open Quantum Materials Database"}, "values": {"net_doping_per_cm3": [1e+18, 1e+19, 1e+20, 1e+21], "seebeck_coefficient_microvolt_per_K": {"300 K": [-667, -469, -275, -107], "600 K": [-751, -552, -355, -165], "900 K": [-789, -590, -392, -196]}, "seebeck_coefficient_with_scattering_by_density_of_states_microvolt_per_K": {"300 K": [-603, -405, -216, -61], "600 K": [-695, -497, -300, -117], "900 K": [-743, -544, -347, -154]}, "seebeck_coefficient_by_axis_microvolt_per_K": {"best conducting": {"300 K": [-670, -472, -277, -108], "600 K": [-754, -556, -358, -169], "900 K": [-794, -596, -398, -202]}, "second": {"300 K": [-667, -469, -275, -108], "600 K": [-750, -552, -355, -164], "900 K": [-786, -588, -390, -192]}, "third": {"300 K": [-664, -466, -272, -104], "600 K": [-747, -548, -351, -161], "900 K": [-784, -585, -387, -191]}}, "conductivity_over_relaxation_time_1e18_per_ohm_m_s": {"300 K": [0.014, 0.14, 1.4, 12], "600 K": [0.011, 0.11, 1.1, 10], "900 K": [0.0092, 0.092, 0.91, 8.3]}, "conductivity_over_relaxation_time_by_axis_1e18_per_ohm_m_s": {"best conducting": {"300 K": [0.016, 0.16, 1.5, 14], "600 K": [0.013, 0.13, 1.3, 12], "900 K": [0.011, 0.11, 1.1, 9.8]}, "second": {"300 K": [0.014, 0.14, 1.4, 12], "600 K": [0.012, 0.12, 1.1, 10], "900 K": [0.0091, 0.091, 0.9, 8.3]}, "third": {"300 K": [0.012, 0.12, 1.2, 11], "600 K": [0.0099, 0.098, 0.97, 8.7], "900 K": [0.0077, 0.077, 0.76, 6.9]}}, "fermi_level_above_the_conduction_band_bottom_eV": {"300 K": [-0.13, -0.07, -0.01, 0.08], "600 K": [-0.33, -0.21, -0.09, 0.05], "900 K": [-0.55, -0.37, -0.19, 0.0]}, "conductivity_mass_in_electron_masses": {"300 K": [2.0, 2.0, 2.0, 2.3], "600 K": [2.5, 2.5, 2.5, 2.7], "900 K": [3.1, 3.1, 3.1, 3.4]}, "seebeck_mass_in_electron_masses": {"300 K": [3.8, 3.8, 3.9, 3.9], "600 K": [3.7, 3.7, 3.7, 3.5], "900 K": [3.3, 3.3, 3.3, 3.1]}, "highest_power_factor_over_relaxation_time_1e10_W_per_m_K2_s": {"300 K": 15, "600 K": 28, "900 K": 32}, "doping_at_that_power_factor_per_cm3": {"300 K": 5e+20, "600 K": 9e+20, "900 K": 1e+21}, "seebeck_coefficient_at_that_power_factor_microvolt_per_K": {"300 K": -146, "600 K": -174, "900 K": -196}, "gap_of_these_bands_eV": 2.51}, "ground_state": {"method": "r²SCAN", "program": "dft", "energy_above_hull_meV_per_atom": 0, "magnetic_order": "none"}, "notes_on_the_results": {"notes": ["The bands have a gap of 2.51 eV, against a gap of 2.60 eV without spin–orbit coupling. r²SCAN puts empty f bands too low and filled ones too high, so these results would be unreliable if the narrow f bands of La lay near a band edge, which this calculation doesn't tell.", "Within 0.3 eV of their bottom, the conduction bands have minima at Γ (one valley) and at the zone-boundary point k = (0.5, 0.5, −0.5) (one valley, shared by 2 bands). Here k is in the reciprocal axes of the conventional cell. Valleys with a barrier of under 15 meV between them count as one.", "The highest power factor is sought among the dopings of 10¹⁷ to 10²¹ per cm³ that give the coefficient the carriers' own sign, and leave the Fermi level within 0.5 eV of the gap. At 900 K it is still rising at one of those limits."], "on_the_method": {"known_error": "In our only tests with gaps over 1 eV in r²SCAN, on three oxides and TiCoSb, whose gaps reach 2.2 eV, it fell short of all 14 measured coefficients, typically by a third."}}, "run_times": {"this_property": ["r²SCAN+SOC single point with band energies, 2 runs (20 atoms, 36 k-points): 40 s (bands at 48 k-points) and 62 s (bands at 110 k-points) on 16 vCPUs (AMD EPYC).", "BoltzTraP2, band interpolation and Boltzmann transport (20 atoms, 10 bands, 126 irreducible k-points): 5 s on 4 vCPUs (AMD EPYC).", "BoltzTraP2, band interpolation and search for valleys (20 atoms, 10 bands, 126 irreducible k-points): 3 s on 4 vCPUs (AMD EPYC).", "Together these used 28 vCPU-minutes."]}}